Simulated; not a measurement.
{"formula": "Ba2Bi2O5", "space_group": "P4/mmm", "property": "orbital make-up of the electronic states", "method": {"name": "r²SCAN, with Löwdin's projections of the states", "program": "our DFT code", "known_error": "In our tests on 61 crystals, our DFT code and VASP agreed within 0.05 eV on a centre and 1 point on a share nine times in ten, but another choice of orbitals often changes a share by 10 to 60% of itself, and typically moves a centre by 0.1 eV, or by 0.3 for an early metal's d and 0.7 for a metal's p."}, "notes": ["Our DFT code projects the states on free atoms' orbitals, made orthogonal by Löwdin's method, and our own script averages over energy, so counts and shares are approximate.", "A shell's centre is the mean energy of the middle 80% of its filled states, over all its element's atoms, and its marks are the means around their 10% and 90% points. Its count includes its share of the bonds, so a formally empty shell has one too.", "What a shell has below the lowest energy that is counted, as in the 2s bands of N, O and F, is left out, so its count can be short.", "Energies are from the Fermi level, and states are counted down to −12 eV, or −17 for Ba 5p and Bi 6s. A shell may have gaps between its marks, so its centre is a mean and needn't be a level. Weight in a distant band can pull a mark far out, and the centre too.", "Densities of states are of both spins, and are converged to about 5%, except beside narrow peaks and in dips. Those at the Fermi level are averaged over about 0.1 eV, so beside a steep edge they take in its tail.", "The rest of the states lies in shells that aren't named, such as most elements' outer s, or in no orbital, as between the atoms. Most metals' empty p shells aren't projected on, so their neighbours' counts and shares take in part of that weight.", "The empty d shell of Ba is projected on for the shares, and not for the counts.", "The d shell of Ba is wide enough to take in part of the neighbours' states, so its weight at the Fermi level can be too high.", "These states are calculated without spin–orbit coupling, which would split Ba 5p and Bi 6p."], "caution": "The crystal's structure or ground state is in some doubt; see the notes after the results.", "values": {"filled_shells": {"Ba 5p": {"electrons_per_atom": 5.9, "centre_eV": -13.62, "lower_mark_eV": -13.8, "upper_mark_eV": -13.4}, "Bi 6s": {"electrons_per_atom": 1.6, "centre_eV": -9.76, "lower_mark_eV": -12.3, "upper_mark_eV": -2.1}, "Bi 6p": {"electrons_per_atom": 1.5, "centre_eV": -5.23, "lower_mark_eV": -6.9, "upper_mark_eV": -2.3}, "O 2p": {"electrons_per_atom": 5.1, "centre_eV": -3.79, "lower_mark_eV": -6.0, "upper_mark_eV": -2.5}}, "states_at_the_fermi_level_per_eV_per_atom": 0.05, "mean_states_per_eV_per_atom_in_ranges_from_the_fermi_level": {"−1.5 to 0 eV": 0.068, "−0.3 to 0 eV": 0.032, "0 to 0.3 eV": 0.059, "0 to 1.5 eV": 0.1}, "shares_at_the_fermi_level_percent": {"O 2p": 31, "Bi 6p": 27, "Bi 6s": 19, "Ba 5d": 15, "the rest": 7}, "states_at_the_fermi_level_per_eV_per_atom_of_its_element": {"Ba 5d": 0.034, "Bi 6s": 0.042, "Bi 6p": 0.061, "O 2p": 0.028}}, "structure": {"cell": {"a": 4.553, "c": 7.835}, "sites": [["Ba", "1a", 0, 0, 0], ["Ba", "1b", 0, 0, 0.5], ["Bi", "2h", 0.5, 0.5, 0.2677], ["O", "1c", 0.5, 0.5, 0], ["O", "4i", 0, 0.5, 0.263]], "relaxed_in": "r²SCAN", "starting_structure": "a calculated one from the Open Quantum Materials Database"}, "ground_state": {"method": "r²SCAN", "program": "our DFT code", "energy_above_hull_meV_per_atom": 94, "magnetic_order": "none"}, "notes_on_the_results": {"notes": ["Within 1.5 eV of the Fermi level the density of states, per eV and atom and averaged over about 0.1 eV, is highest (0.15) at +0.85 eV. Within 1.5 eV of the Fermi level it is lowest (0.028) at −0.25 eV.", "The remaining notes are on the crystal's structure and ground state.", "The crystal lies 94 meV per atom above another structure of this formula, one from our own calculations in space group P2_1/m.", "Another structure of this formula, one from the Materials Project in space group P2_1/c, lies 92 meV per atom below the crystal.", "The ground state's bands, in r²SCAN, touch or overlap only slightly, and that functional can close a real gap."]}, "run_times": {"this_property": ["Our DFT code, r²SCAN single point with density of states, 2 runs (9 atoms, 320 k-points, 2,025-point k-mesh for the density of states): 11 to 12 s each on 16 vCPUs (AMD EPYC).", "Of these, the runs added for the analysis of the shells (methods run: r²SCAN) used 3.2 vCPU-minutes.", "Of these, the runs added for the analysis of the Fermi level (methods run: r²SCAN) used 2.9 vCPU-minutes.", "A calculation may also rest on runs that weren't added for it."]}}